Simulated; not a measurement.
{"formula": "HfZr2PdCu2Al3", "space_group": "Amm2", "property": "orbital make-up of the electronic states", "method": {"name": "r²SCAN, with Löwdin's projections of the states", "program": "our DFT code", "known_error": "In our tests on 61 crystals, our DFT code and VASP agreed within 0.05 eV on a centre and 1 point on a share nine times in ten, but another choice of orbitals often changes a share by 10 to 60% of itself, and typically moves a centre by 0.1 eV, or by 0.3 for an early metal's d and 0.7 for a metal's p."}, "notes": ["Our DFT code projects the states on free atoms' orbitals, made orthogonal by Löwdin's method, and our own script averages over energy, so counts and shares are approximate.", "A shell's centre is the mean energy of the middle 80% of its filled states, over all its element's atoms, and its marks are the means around their 10% and 90% points. Its count includes its share of the bonds, so a formally empty shell has one too.", "Energies are from the Fermi level, and states are counted down to −12 eV, or −17 for Hf 5d, Zr 4d and Al 3p. A shell may have gaps between its marks, so its centre is a mean and needn't be a level. Weight in a distant band can pull a mark far out, and the centre too.", "Densities of states are of both spins, and are converged to about 5%, except beside narrow peaks and in dips. Those at the Fermi level are averaged over about 0.1 eV, so beside a steep edge they take in its tail.", "The rest of the states lies in shells that aren't named, such as most elements' outer s, or in no orbital, as between the atoms. Most metals' empty p shells aren't projected on, so their neighbours' counts and shares take in part of that weight.", "These states are calculated without spin–orbit coupling, which would split Hf 5d."], "structure": {"cell": {"a": 4.048, "b": 11.318, "c": 6.585}, "sites": [["Hf", "2a", 0, 0, 0], ["Zr", "4d", 0, 0.2115, 0.3662], ["Pd", "2a", 0, 0, 0.5827], ["Cu", "4e", 0.5, 0.1648, 0.0761], ["Al", "2b", 0.5, 0, 0.3284], ["Al", "4e", 0.5, 0.1254, 0.7016]], "relaxed_in": "r²SCAN", "starting_structure": "a calculated one from the Open Quantum Materials Database"}, "values": {"filled_shells": {"Hf 5d": {"electrons_per_atom": 3.0, "centre_eV": -2.08, "lower_mark_eV": -5.2, "upper_mark_eV": -0.3}, "Zr 4d": {"electrons_per_atom": 3.1, "centre_eV": -1.9, "lower_mark_eV": -5.0, "upper_mark_eV": -0.3}, "Pd 4d": {"electrons_per_atom": 9.2, "centre_eV": -4.31, "lower_mark_eV": -5.6, "upper_mark_eV": -2.8}, "Cu 3d": {"electrons_per_atom": 9.6, "centre_eV": -3.54, "lower_mark_eV": -4.1, "upper_mark_eV": -2.7}, "Al 3p": {"electrons_per_atom": 2.5, "centre_eV": -2.87, "lower_mark_eV": -6.3, "upper_mark_eV": -0.5}}, "states_at_the_fermi_level_per_eV_per_atom": 0.41, "mean_states_per_eV_per_atom_in_ranges_from_the_fermi_level": {"−1.5 to 0 eV": 0.73, "−0.3 to 0 eV": 0.58, "0 to 0.3 eV": 0.3, "0 to 1.5 eV": 0.48}, "shares_at_the_fermi_level_percent": {"Zr 4d": 43, "Hf 5d": 19, "Al 3p": 16, "Cu 3d": 8, "Pd 4d": 3, "the rest": 11}, "states_at_the_fermi_level_per_eV_per_atom_of_its_element": {"Hf 5d": 0.72, "Zr 4d": 0.8, "Pd 4d": 0.1, "Cu 3d": 0.15, "Al 3p": 0.2}}, "ground_state": {"method": "r²SCAN", "program": "our DFT code", "energy_above_hull_meV_per_atom": 0, "magnetic_order": "none"}, "notes_on_the_results": {"notes": ["Within 1.5 eV of the Fermi level the density of states, per eV and atom and averaged over about 0.1 eV, is highest (0.92) at −0.45 eV. It stays above half of that from −1.58 to −0.03 eV, which reaches beyond those 1.5 eV. Within 1.5 eV of the Fermi level it is lowest (0.26) at +0.25 eV."]}, "run_times": {"this_property": ["Our DFT code, r²SCAN single point with density of states (9 atoms, 324 k-points, 2,304-point k-mesh for the density of states): 43 s on 16 vCPUs (AMD EPYC)."]}}